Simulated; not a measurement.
{"formula": "LiZnNbO4", "space_group": "P4_322", "property": "relaxed structure and ground state", "method": {"name": "r²SCAN", "program": "dft", "in_general": "The crystal is relaxed with density functional theory in a plane-wave PAW code, using r²SCAN, a meta-GGA functional, with spin. DFT starts from a learned potential's guess (PET-MAD or PET-OMat) where that lies near the starting structure, and from the starting structure too where the guess goes far. A few collinear magnetic orders are tried wherever a moment survives, and the relaxation keeps the starting symmetry unless such an order lowers it. All this is at 0 K, for perfectly ordered crystals, without zero-point energy, spin–orbit coupling, a Hubbard U or long-range dispersion forces."}, "structure": {"cell": {"a": 6.075, "c": 8.356}, "sites": [["Li", "4a", 0, 0.2153, 0], ["Zn", "4c", 0.2589, 0.2589, 0.625], ["Nb", "4b", 0.5, 0.2128, 0], ["O", "8d", 0.0163, 0.2631, 0.2529], ["O", "8d", 0.2657, 0.4816, 0.0159]], "relaxed_in": "r²SCAN", "starting_structure": "a measured one from the Crystallography Open Database", "before_relaxation": {"space_group": "P4_322", "cell": {"a": 6.08, "c": 8.399}, "sites": [["Li", "4a", 0, 0.2254, 0], ["Zn", "4c", 0.2619, 0.2619, 0.625], ["Nb", "4b", 0.5, 0.2156, 0], ["O", "8d", 0.0186, 0.2637, 0.2549], ["O", "8d", 0.2679, 0.4794, 0.0172]]}}, "values": {"volume_Å3_per_atom": 11.01, "density_g_per_cm3": 4.94, "formation_energy_eV_per_atom": -2.466, "cohesive_energy_eV_per_atom": 5.44, "band_gap_eV": 3.43, "least_direct_gap_eV": 3.57, "magnetic_order": "none"}, "measured": ["Measured at an unlisted temperature: a = 6.080 Å and c = 8.399 Å (Marin et al., Journal of Solid State Chemistry 113, 413, 1994; COD 1544336). The relaxed volume is 0.7% smaller. In the measured cell, the relaxed fractional coordinates put every atom within 0.07 Å of its measured place."], "notes_on_the_results": {"notes": ["Relaxed LiZnNbO₄: space group P4_322, 28 atoms in the primitive cell, 11.01 Å³ per atom, 4.94 g/cm³", "Neighbours: Li has 6 O (2 at 2.00, 2 at 2.14 and 2 at 2.29 Å) [LiO₆ octahedron, uneven bonds, angles 79 to 106°]. Zn has 4 O (2 at 1.96 and 2 at 1.97 Å) [ZnO₄ tetrahedron]. Nb has 6 O (2 at 1.87, 2 at 1.99 and 2 at 2.17 Å) [NbO₆ octahedron, uneven bonds, angles 77 to 101°]. O1 has 1 Nb at 1.87 Å, 1 Zn at 1.96 Å and 2 Li at 2.00 and 2.14 Å. O2 has 1 Zn at 1.97 Å, 2 Nb at 1.99 and 2.17 Å and 1 Li at 2.29 Å. The shortest Li–Li distance is 2.79 Å, Li–Nb 3.00 Å, Nb–Nb 3.23 Å, Zn–Nb 3.38 Å, Li–Zn 3.44 Å and Zn–Zn 3.60 Å.", "Formation energy: −2.466 eV per atom, from bcc Li (space group Im-3m), hcp Zn (space group P6_3/mmc), bcc Nb (space group Im-3m) and O₂ molecules.", "Magnetism: no moments survive from a start with parallel spins.", "Band gap (r²SCAN): 3.43 eV, indirect, from M to Γ. The least direct gap is 3.57 eV, at Γ."]}, "run_times": {"this_calculation": ["The learned potential PET-MAD, first guess at the structure, which DFT may not use (28 atoms): 12 s on 4 vCPUs (Intel Xeon).", "r²SCAN single point, 2 runs (28 atoms): 16 s (36 k-points, spin-polarised) and 20 s (150 k-points) on 4 vCPUs (AMD EPYC).", "r²SCAN relaxation (28 atoms, 36 k-points, 7 steps): 8 s on 16 vCPUs (AMD EPYC).", "r²SCAN single point with band energies, 2 runs (28 atoms, 36 k-points): 6 s (bands at 22 k-points) and 25 s (bands at 65 k-points) on 16 vCPUs.", "r²SCAN single point with band energies (28 atoms, 36 k-points, bands at 12 k-points): 19 s on 4 vCPUs (AMD EPYC).", "Together these used 15 vCPU-minutes."]}}